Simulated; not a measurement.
{"formula": "ScBeB4", "space_group": "Pbam", "property": "relaxed structure and formation energy", "method": {"name": "r²SCAN", "program": "dft", "known_error": "On alloys and other crystals with few anions or none in our tests, it missed measured formation enthalpies by 0.05 eV per atom and volumes by 1.5% on average. Its competing phases and elements may have used any of our builds. Put on one zero, their energies agreed within 0.13 meV per atom in nine of ten, but about one magnetic run in fifty ended in another state."}, "notes": ["A learned potential took the relaxation's first steps, and DFT finished it. No distortion of lower symmetry was looked for, except any that an order of spins or orbitals brings, so the crystal may be unstable against one.", "The hull is built from a list of measured and predicted phases of these elements, in the same method. Most of those were relaxed by a learned potential and then loosely by DFT, which in a few left the potential's cell as it was.", "In our tests the cohesive energies of 22 transition metals missed by 0.4 eV per atom on average, and a compound carries its elements' errors in proportion.", "The states at the Fermi level are averaged over about 0.1 eV.", "A label such as B1 counts that element's sites, in the structure's order.", "The formation energy is relative to hcp Sc (ferromagnetic in r²SCAN, unlike the real metal; the moments lower that metal by about 40 meV per Sc atom), hcp Be and α-rhombohedral B.", "Our list of phases has no other structure of this formula, so none was compared."], "values": {"formation_energy_eV_per_atom": -0.534, "energy_above_hull_meV_per_atom": 0, "cohesive_energy_eV_per_atom": 5.97, "band_gap_eV": 0.0, "states_at_fermi_level_per_eV_per_atom": 0.1, "unenhanced_sommerfeld_coefficient_mJ_per_K2_per_mol_of_atoms": 0.24, "density_g_per_cm3": 3.17, "volume_Å3_per_atom": 8.48, "magnetic_order": "none", "dimensions_of_bonding": 3, "is_polar": false, "nearest_neighbours_Å": {"B–B": 1.67, "Be–B": 2.14, "Sc–B": 2.47}, "neighbours": {"Sc": "14 B at 2.47 to 2.60 Å, 4 Be (2 at 2.92, 1 at 2.97 and 1 at 2.99 Å) and 2 Sc at 3.20 Å", "Be": "10 B at 2.14 to 2.19 Å and 1 Be at 2.45 Å", "B1": "3 B (1 at 1.70, 1 at 1.72 and 1 at 1.79 Å), 2 Be at 2.19 Å and 4 Sc (2 at 2.51 and 2 at 2.60 Å)", "B2": "3 B (1 at 1.67, 1 at 1.69 and 1 at 1.70 Å), 4 Be at 2.18 Å and 2 Sc at 2.47 Å", "B3": "3 B (1 at 1.69, 1 at 1.70 and 1 at 1.77 Å), 2 Be at 2.17 Å and 4 Sc (2 at 2.56 and 2 at 2.58 Å)", "B4": "3 B (1 at 1.72, 1 at 1.77 and 1 at 1.79 Å), 2 Be at 2.14 Å and 4 Sc (2 at 2.55 and 2 at 2.59 Å)"}, "lowest_mixture_of_other_formulas": [{"formula": "Sc2BeB6", "space_group": "Pbam", "share_of_atoms": 0.75, "formation_energy_eV_per_atom": -0.655, "structure_is_from": "OQMD"}, {"formula": "BeB2", "space_group": "Cmcm", "share_of_atoms": 0.25, "formation_energy_eV_per_atom": -0.107, "structure_is_from": "Alexandria"}], "energy_above_that_mixture_meV_per_atom": -16}, "structure": {"cell": {"a": 5.736, "b": 11.094, "c": 3.197}, "sites": [["Sc", "4g", 0.1271, 0.1509, 0], ["Be", "4g", 0.1332, 0.4137, 0], ["B", "4h", 0.0244, 0.6933, 0.5], ["B", "4h", 0.1135, 0.5473, 0.5], ["B", "4h", 0.1345, 0.9683, 0.5], ["B", "4h", 0.2119, 0.814, 0.5]], "relaxed_in": "r²SCAN", "before_relaxation": {"source": "a calculated one from the Open Quantum Materials Database", "space_group": "Pbam", "cell": {"a": 5.735, "b": 11.094, "c": 3.185}, "sites": [["Sc", "4g", 0.1266, 0.1508, 0], ["Be", "4g", 0.1329, 0.4134, 0], ["B", "4h", 0.0246, 0.6933, 0.5], ["B", "4h", 0.1137, 0.5472, 0.5], ["B", "4h", 0.1345, 0.968, 0.5], ["B", "4h", 0.2128, 0.8139, 0.5]]}}, "notes_on_the_results": {"notes": ["The relaxed crystal is itself among the listed phases, one from OQMD.", "No moments survive from a start with parallel spins."]}, "run_times": {"relaxation_and_ground_state": ["The learned potential PET-MAD, first guess at the structure, which DFT may not use (24 atoms): 9 s on 4 vCPUs (Intel Xeon).", "r²SCAN single point, 2 runs (24 atoms): 11 s (144 k-points, light settings) and 20 s (60 k-points, spin-polarised) on 4 vCPUs (Intel Xeon).", "r²SCAN single point, 2 runs (24 atoms): 8 s (462 k-points) and 10 s (144 k-points, spin-polarised, light settings) on 16 vCPUs.", "r²SCAN relaxation, 2 runs (24 atoms): 14 s (462 k-points, 4 steps) and 17 s (210 k-points, 6 steps) on 16 vCPUs (Intel Xeon).", "r²SCAN single point with band energies (24 atoms, 216 k-points, bands at 219 k-points): 15 s on 16 vCPUs (Intel Xeon).", "Together these used 20 vCPU-minutes."]}}